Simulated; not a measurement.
{"formula": "MnSb2S4", "space_group": "C2/m", "property": "shifts of the vibrations at Γ with pressure", "method": {"name": "harmonic modes at Γ, from force constants by displacements in r²SCAN+rVV10, in cells with 2% less and more volume, with the shape and atoms relaxed, in the same magnetic order", "program": "The DFT code, with our own scripts for the modes and their slopes", "known_error": "We haven't tested a magnet's slopes against measurement, but in 14 insulators without moments, half of 62 measured slopes, all under 10 cm⁻¹ per GPa, were met within 0.4."}, "notes": ["A Grüneisen parameter is −d ln ν/d ln V, and a slope is that times the frequency over the bulk modulus, both at zero pressure and 0 K.", "Under 50 cm⁻¹ neither a Grüneisen parameter nor a slope counts as a value, since a small error in the forces can change them much.", "In our tests, two codes' Grüneisen parameters differed by up to 0.15 for lines above 170 cm⁻¹, and mostly by up to 0.4 for those from 90 to 150, and none under 90 was compared. For a line near 90 cm⁻¹ that pressure softens fast, they were −5.9 and −4.4.", "Polar modes are taken at their transverse frequencies.", "The magnetic order lowers the symmetry, and so splits some lines. Their means are given.", "The cell's angles change too, so the axes' changes needn't add up to the volume's.", "The values leave out spin–orbit coupling.", "The remaining notes are on the crystal's structure and ground state.", "A non-collinear magnetic order, of which none was calculated, may be lower.", "Without a U, the gap in r²SCAN+rVV10 of a compound with moments on an open d shell can be several times too narrow.", "r²SCAN+rVV10 can choose the wrong magnetic order, or give one to a crystal that really has none."], "caution": "Some of these results are doubtful; see the notes after them.", "values": {"highest_mode_slope_cm-1_per_GPa": -6.0, "highest_mode_gruneisen_parameter": -0.44, "least_gruneisen_parameter_of_modes_from_50_cm-1": -0.54, "modes": [{"frequency_cm-1": 11, "symmetry": "Au", "allowed_in": "infrared", "gruneisen_parameter": null, "slope_cm-1_per_GPa": null, "kinetic_energy_and_motion": "Sb 58%, S 29%"}, {"frequency_cm-1": 29, "symmetry": "Bu", "allowed_in": "infrared", "gruneisen_parameter": null, "slope_cm-1_per_GPa": null, "kinetic_energy_and_motion": "Sb 53%, S 31%, Mn 16%"}, {"frequency_cm-1": 46, "symmetry": "Bg", "allowed_in": "Raman", "gruneisen_parameter": null, "slope_cm-1_per_GPa": null, "kinetic_energy_and_motion": "Sb 94%"}, {"frequency_cm-1": 50, "symmetry": "Bu", "allowed_in": "infrared", "gruneisen_parameter": null, "slope_cm-1_per_GPa": null, "kinetic_energy_and_motion": "Sb 57%, S 30%"}, {"frequency_cm-1": 59, "symmetry": "Bg", "allowed_in": "Raman", "gruneisen_parameter": 1.3, "slope_cm-1_per_GPa": 3.1, "kinetic_energy_and_motion": "Sb 94%"}, {"frequency_cm-1": 74, "symmetry": "Ag", "allowed_in": "Raman", "gruneisen_parameter": 0.3, "slope_cm-1_per_GPa": 0.8, "kinetic_energy_and_motion": "Sb 85%, S 15%"}, {"frequency_cm-1": 86, "symmetry": "Ag", "allowed_in": "Raman", "gruneisen_parameter": 1.6, "slope_cm-1_per_GPa": 5.4, "kinetic_energy_and_motion": "Sb 82%, S 18%"}, {"frequency_cm-1": 87, "symmetry": "Au", "allowed_in": "infrared", "gruneisen_parameter": -0.1, "slope_cm-1_per_GPa": -0.4, "kinetic_energy_and_motion": "Mn 44%, Sb 34%, S 22%"}, {"frequency_cm-1": 93, "symmetry": "Bu", "allowed_in": "infrared", "gruneisen_parameter": 0.7, "slope_cm-1_per_GPa": 2.5, "kinetic_energy_and_motion": "Mn 52%, Sb 26%, S 22%"}, {"frequency_cm-1": 95, "symmetry": "Au", "allowed_in": "infrared", "gruneisen_parameter": 0.6, "slope_cm-1_per_GPa": 2.2, "kinetic_energy_and_motion": "Mn 40%, Sb 37%, S 22%"}, {"frequency_cm-1": 96, "symmetry": "Bu", "allowed_in": "infrared", "gruneisen_parameter": 1.1, "slope_cm-1_per_GPa": 4.1, "kinetic_energy_and_motion": "Mn 50%, Sb 28%, S 23%"}, {"frequency_cm-1": 96, "symmetry": "Ag", "allowed_in": "Raman", "gruneisen_parameter": 1.1, "slope_cm-1_per_GPa": 4.3, "kinetic_energy_and_motion": "Sb 75%, S 25%"}, {"frequency_cm-1": 112, "symmetry": "Ag", "allowed_in": "Raman", "gruneisen_parameter": 1.6, "slope_cm-1_per_GPa": 7.5, "kinetic_energy_and_motion": "Sb 82%, S 18%"}, {"frequency_cm-1": 140, "symmetry": "Au", "allowed_in": "infrared", "gruneisen_parameter": -0.4, "slope_cm-1_per_GPa": -2.4, "kinetic_energy_and_motion": "S 55%, Mn 40%; stretches Mn–S"}, {"frequency_cm-1": 145, "symmetry": "Bu", "allowed_in": "infrared", "gruneisen_parameter": 0.0, "slope_cm-1_per_GPa": -0.2, "kinetic_energy_and_motion": "Mn 71%, S 27%; stretches Mn–S"}, {"frequency_cm-1": 152, "symmetry": "Ag", "allowed_in": "Raman", "gruneisen_parameter": 0.4, "slope_cm-1_per_GPa": 2.5, "kinetic_energy_and_motion": "S 92%; stretches Mn–S"}, {"frequency_cm-1": 159, "symmetry": "Au", "allowed_in": "infrared", "gruneisen_parameter": 0.2, "slope_cm-1_per_GPa": 1.5, "kinetic_energy_and_motion": "S 55%, Mn 40%; stretches Mn–S"}, {"frequency_cm-1": 160, "symmetry": "Bu", "allowed_in": "infrared", "gruneisen_parameter": 0.4, "slope_cm-1_per_GPa": 2.4, "kinetic_energy_and_motion": "Mn 78%, S 17%; stretches Mn–S"}, {"frequency_cm-1": 173, "symmetry": "Bg", "allowed_in": "Raman", "gruneisen_parameter": -0.52, "slope_cm-1_per_GPa": -3.7, "kinetic_energy_and_motion": "S 99%"}, {"frequency_cm-1": 178, "symmetry": "Ag", "allowed_in": "Raman", "gruneisen_parameter": 1.09, "slope_cm-1_per_GPa": 7.9, "kinetic_energy_and_motion": "S 94%; stretches Mn–S"}, {"frequency_cm-1": 186, "symmetry": "Bu", "allowed_in": "infrared", "gruneisen_parameter": 0.78, "slope_cm-1_per_GPa": 5.9, "kinetic_energy_and_motion": "S 70%, Sb 22%"}, {"frequency_cm-1": 189, "symmetry": "Bg", "allowed_in": "Raman", "gruneisen_parameter": 0.39, "slope_cm-1_per_GPa": 3.0, "kinetic_energy_and_motion": "S 100%; stretches Mn–S"}, {"frequency_cm-1": 192, "symmetry": "Bu", "allowed_in": "infrared", "gruneisen_parameter": 0.97, "slope_cm-1_per_GPa": 7.6, "kinetic_energy_and_motion": "S 62%, Sb 25%"}, {"frequency_cm-1": 212, "symmetry": "Bg", "allowed_in": "Raman", "gruneisen_parameter": 0.26, "slope_cm-1_per_GPa": 2.2, "kinetic_energy_and_motion": "S 95%; stretches Sb–S"}, {"frequency_cm-1": 217, "symmetry": "Bg", "allowed_in": "Raman", "gruneisen_parameter": 0.64, "slope_cm-1_per_GPa": 5.6, "kinetic_energy_and_motion": "S 95%; stretches Sb–S"}, {"frequency_cm-1": 218, "symmetry": "Bu", "allowed_in": "infrared", "gruneisen_parameter": 0.57, "slope_cm-1_per_GPa": 5.0, "kinetic_energy_and_motion": "S 70%, Mn 28%; stretches Mn–S"}, {"frequency_cm-1": 224, "symmetry": "Au", "allowed_in": "infrared", "gruneisen_parameter": 0.42, "slope_cm-1_per_GPa": 3.8, "kinetic_energy_and_motion": "S 95%; stretches Sb–S and Mn–S"}, {"frequency_cm-1": 227, "symmetry": "Au", "allowed_in": "infrared", "gruneisen_parameter": 0.69, "slope_cm-1_per_GPa": 6.3, "kinetic_energy_and_motion": "S 92%; stretches Mn–S and Sb–S"}, {"frequency_cm-1": 252, "symmetry": "Ag", "allowed_in": "Raman", "gruneisen_parameter": 0.01, "slope_cm-1_per_GPa": 0.1, "kinetic_energy_and_motion": "S 100%; stretches Mn–S"}, {"frequency_cm-1": 261, "symmetry": "Bu", "allowed_in": "infrared", "gruneisen_parameter": 0.84, "slope_cm-1_per_GPa": 8.9, "kinetic_energy_and_motion": "S 76%, Mn 18%; stretches Mn–S"}, {"frequency_cm-1": 263, "symmetry": "Ag", "allowed_in": "Raman", "gruneisen_parameter": 0.52, "slope_cm-1_per_GPa": 5.6, "kinetic_energy_and_motion": "S 99%; stretches Mn–S"}, {"frequency_cm-1": 270, "symmetry": "Bu", "allowed_in": "infrared", "gruneisen_parameter": -0.54, "slope_cm-1_per_GPa": -5.9, "kinetic_energy_and_motion": "S 74%; stretches Sb–S"}, {"frequency_cm-1": 276, "symmetry": "Ag", "allowed_in": "Raman", "gruneisen_parameter": -0.39, "slope_cm-1_per_GPa": -4.4, "kinetic_energy_and_motion": "S 84%, Sb 16%; stretches Sb–S"}, {"frequency_cm-1": 283, "symmetry": "Ag", "allowed_in": "Raman", "gruneisen_parameter": -0.36, "slope_cm-1_per_GPa": -4.2, "kinetic_energy_and_motion": "S 80%, Sb 20%; stretches Sb–S"}, {"frequency_cm-1": 283, "symmetry": "Bu", "allowed_in": "infrared", "gruneisen_parameter": -0.01, "slope_cm-1_per_GPa": -0.1, "kinetic_energy_and_motion": "S 77%; stretches Sb–S"}, {"frequency_cm-1": 295, "symmetry": "Ag", "allowed_in": "Raman", "gruneisen_parameter": -0.48, "slope_cm-1_per_GPa": -5.8, "kinetic_energy_and_motion": "S 88%; stretches Sb–S"}, {"frequency_cm-1": 310, "symmetry": "Ag", "allowed_in": "Raman", "gruneisen_parameter": -0.21, "slope_cm-1_per_GPa": -2.7, "kinetic_energy_and_motion": "S 88%; stretches Sb–S"}, {"frequency_cm-1": 317, "symmetry": "Bu", "allowed_in": "infrared", "gruneisen_parameter": -0.52, "slope_cm-1_per_GPa": -6.7, "kinetic_energy_and_motion": "S 82%, Sb 16%; stretches Sb–S"}, {"frequency_cm-1": 332, "symmetry": "Bu", "allowed_in": "infrared", "gruneisen_parameter": -0.44, "slope_cm-1_per_GPa": -6.0, "kinetic_energy_and_motion": "S 79%, Sb 17%; stretches Sb–S"}], "bulk_modulus_GPa": 25, "percent_change_of_axes_for_1_percent_of_volume": {"a": 0.19, "b": 0.05, "c": 0.65}}, "structure": {"cell": {"a": 12.557, "b": 3.802, "c": 15.062, "beta": 113.94}, "sites": [["Mn", "2a", 0, 0, 0], ["Mn", "2c", 0, 0, 0.5], ["Sb", "4i", 0.2312, 0, 0.3736], ["Sb", "4i", 0.3546, 0, 0.1306], ["S", "4i", 0.0069, 0, 0.1674], ["S", "4i", 0.1608, 0, 0.6724], ["S", "4i", 0.3441, 0, 0.9623], ["S", "4i", 0.3876, 0, 0.5412]], "relaxed_in": "r²SCAN+rVV10", "starting_structure": "a calculated one from the Materials Project"}, "ground_state": {"method": "r²SCAN+rVV10", "program": "dft", "energy_above_hull_meV_per_atom": 2, "magnetic_order": "antiferromagnetic"}, "notes_on_the_results": {"notes": ["Those differ slightly, which adds to the error of any difference between the runs, and can by itself fail a check.", "The lowest frequency is too near zero to tell whether the crystal would distort, since for such a vibration a real one under 20 cm⁻¹ can't be told from an imaginary one.", "In its harmonic spectrum, by frozen waves, a mode at Γ or on the zone's boundary is too soft, beside the calculation's noise, to be sure of its frequency or that it's real."]}, "run_times": {"this_property": ["r²SCAN+rVV10 relaxation in a fixed cell, 11 runs (28 atoms, 72 k-points, spin-polarised): from 97 s (3 steps) to 6.6 min (5 steps) on 16 vCPUs (Intel Xeon), summing to 37 min.", "r²SCAN+rVV10 finite-difference Γ-point phonons with their ground state (28 atoms, 40 k-points, spin-polarised): 57 min on 16 vCPUs (Intel Xeon).", "r²SCAN+rVV10 finite-difference Γ-point phonons with their ground state, 3 runs (28 atoms, 144 k-points, spin-polarised): 4.4 to 6.2 h each on 16 vCPUs (Intel Xeon), summing to 17 h.", "Together these used 294 vCPU-hours."]}}